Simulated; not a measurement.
{"material": "Ti₅Si₃ on BeTe(001)", "family": "semiconductors under one contact", "design": {"semiconductor": "BeTe", "face": "(001)", "contact": "Ti5Si3"}, "name": "Ti₅Si₃ on BeTe(001)", "semiconductor": "BeTe", "semiconductor_face": "(001)", "contact": "Ti5Si3", "contact_structure": "Mn₅Si₃ type", "contact_space_group": "P6_3/mcm", "spin": "none, so any magnetic order is left out", "terminating_element": null, "segregated_element": null, "method": "Periodic cells of alternating semiconductor and contact, each with two interfaces and its own orientation of the contact, which takes the strain. The learned potential PET-MAD chose each cell's endings and arrangement. Our DFT code then relaxed all but the semiconductor's middle in r²SCAN (PAW, 480 eV). A barrier joins r²SCAN's Fermi level to the bulk's HSE06 band edges through the electrostatic potential in that middle, with spin–orbit coupling in the valence edge. It and the interface energy are means of the cell's two interfaces. The interface energy is against the bulk semiconductor and the strained contact, whose strain energy is the learned potential's, at the chemical potentials given, which are in the middle of any range that is left free, and against the pure element for any added atoms. That with no reservoir has each cell at the potentials that favour it least, of those that the two crystals allow. A relaxation has settled once its forces are under 0.12 eV/Å and the next step promises under 0.03 eV, or once they are under 0.35 eV/Å and two steps have gained under 0.03 eV.", "check_against_measurements": {"summary": "The calculated electron barriers were compared with 84 published values, for cleanly laid metals and a few silicides on 16 semiconductors, and their difference between two semiconductors under one contact was 0.42 eV off (root mean square), or 0.38 eV without two partly finished cases. Diamond, SiC, GaN and ZnO were then set aside, as their barriers had been 0.6 to 1.2 eV off in separate checks of changing the contact, and on the other eleven it was 0.30 eV off, against 0.58 eV for predicting none, with barriers that were 0.16 eV too low on average, and nearly 0.4 eV on ZnS, ZnTe and CdTe. The difference between two contacts on one III–V crystal was worse than predicting none, and so was that between two nitrides or other such compounds on Si or Ge. On Ge, counting a later comparison, six of the seven contacts that were calculated under 0.35 eV measure 0.49 to 0.60. The ordered alloys, InAs, GaSb, AlSb, AlP, BP, BAs, BeTe, CdSe, the polar faces of CdS, compound contacts on any of these but Si and Ge, hole barriers, interface energies and the effect of changing the face are unchecked.", "properties": {"electron barrier": {"bar": "missed, with an error in a change of 0.42 eV, against a bar of 0.40 and 1.50 for predicting no change, once two partly finished cases are counted", "least_change_taken_as_resolved": "0.45 eV"}}, "failed": {"a barrier's change between two contacts on one III–V crystal": "an error in a change of 0.22 eV, against a bar of 0.40 and 0.17 for predicting no change", "a barrier's change between two nitrides or other such compounds on Si or Ge": "an error in a change of 0.36 eV, against a bar of 0.40 and 0.26 for predicting no change"}}, "notes": ["with one cell, the barrier is that of the arrangement found, and another search could give a different one", "every interface is clean and at 0 K; the search lets the outer 3 to 4 Å of each crystal mix, which for a reactive metal can take up most or all of the contact, as that may be only 11 Å thick", "the search is short and can miss the lowest arrangement, and the barriers have no image lowering or band bending", "the k-mesh is shifted to leave out the zone's centre, so states at a band's very edge aren't sampled; a negative barrier means that the Fermi level lies in the band, and its size is rough", "VASP supplied the band edges' small steps from the k-mesh to the true extrema, and the spin–orbit shift"], "caution": "Some of these results are doubtful; see the notes after them.", "electron_barrier_eV": 2.02, "hole_barrier_eV": 0.39, "hse06_band_gap_eV": 2.41, "interface_energy_J_per_m2": 1.01, "interface_energy_with_no_reservoir_J_per_m2": 1.64, "values_are": "means over the cells", "cells_without_a_result": 0, "barrier_standard_error_eV": 0.2, "barrier_standard_error_is": "from the difference between a cell's two interfaces", "chemical_potentials_against_the_elements_eV": {"Be": -0.47, "Te": -0.47, "Ti": -0.65, "Si": -1.08}, "cells": [{"contact_face": "(11-21)", "contact_strains_percent": [0.1, -1.9], "area_angstrom2": 80.1, "formula": "Be40Si24Te45Ti46", "electron_barrier_eV": 2.02, "hole_barrier_eV": 0.39, "interface_energy_J_per_m2": 1.01, "rough_electron_barriers_at_the_semiconductors_upper_and_lower_faces_from_the_field_in_its_middle_eV": [1.82, 2.22], "k_mesh": [4, 4, 1], "largest_force_eV_per_angstrom": 0.106, "relaxation_settled": true, "thickest_mixed_layer_angstrom": 0.0, "contact_atoms": 70, "contact_atoms_over_3.6_angstrom_from_the_semiconductors": 49, "structure_from_the_learned_potential": {"lattice_angstrom": [[4.002, 8.005, 0.0], [-8.005, 4.002, 0.0], [0.044, -3.677, 38.341]], "species": ["Ti", "Ti", "Ti", "Ti", "Ti", "Ti", "Ti", "Si", "Si", "Si", "Si", "Ti", "Ti", "Ti", "Si", "Si", "Ti", "Ti", "Ti", "Ti", "Ti", "Ti", "Te", "Te", "Te", "Te", "Be", "Be", "Te", "Be", "Be", "Be", "Te", "Te", "Te", "Te", "Te", "Be", "Be", "Be", "Be", "Be", "Te", "Te", "Te", "Te", "Te", "Be", "Be", "Be", "Be", "Be", "Te", "Te", "Te", "Te", "Te", "Be", "Be", "Be", "Be", "Be", "Te", "Te", "Te", "Te", "Te", "Be", "Be", "Be", "Be", "Be", "Te", "Te", "Te", "Te", "Te", "Be", "Be", "Be", "Be", "Be", "Te", "Te", "Te", "Te", "Te", "Be", "Be", "Be", "Be", "Be", "Te", "Te", "Te", "Te", "Te", "Be", "Be", "Be", "Be", "Te", "Te", "Te", "Te", "Te", "Be", "Ti", "Ti", "Ti", "Ti", "Ti", "Ti", "Si", "Ti", "Si", "Si", "Ti", "Ti", "Si", "Si", "Si", "Ti", "Ti", "Ti", "Ti", "Ti", "Ti", "Ti", "Ti", "Si", "Si", "Si", "Ti", "Ti", "Si", "Si", "Si", "Ti", "Ti", "Ti", "Ti", "Ti", "Ti", "Ti", "Ti", "Si", "Si", "Si", "Ti", "Ti", "Si", "Si", "Si", "Ti"], "cartesian_positions_angstrom": [[-3.73, 7.875, -16.169], [1.268, 2.893, -16.16], [-2.691, 4.866, -16.157], [-0.776, 0.557, -16.123], [-0.692, 7.244, -16.112], [-5.729, 3.85, -16.083], [-3.431, 1.965, -15.415], [-1.889, 9.337, -14.942], [-1.094, 2.925, -14.926], [1.408, 7.502, -14.66], [-5.55, 8.403, -14.503], [0.002, 5.28, -14.49], [-4.144, 10.578, -14.464], [-4.751, 5.867, -14.301], [-2.277, 6.481, -14.297], [-7.103, 4.967, -14.264], [-2.823, 3.97, -13.311], [-5.615, 3.116, -13.122], [-0.529, 8.045, -13.102], [-1.418, 1.057, -13.085], [0.776, 3.168, -13.023], [-3.44, 8.221, -12.984], [0.089, 5.741, -11.612], [-4.036, 10.441, -11.548], [-4.232, 5.897, -11.5], [-3.617, 2.004, -11.356], [-1.938, 9.087, -10.976], [-2.013, 6.889, -10.949], [-0.083, 2.0, -10.804], [1.985, 6.027, -9.95], [-5.952, 5.909, -9.662], [-2.033, 2.062, -9.43], [-1.987, 8.014, -8.715], [-5.966, 8.052, -8.518], [-5.947, 3.899, -8.452], [1.972, 7.912, -8.41], [-2.053, 4.15, -8.422], [-3.956, 8.028, -7.156], [-0.062, 7.979, -7.108], [-0.053, 4.011, -7.078], [-7.921, 3.991, -7.06], [-4.007, 4.018, -7.012], [-0.013, 9.975, -5.654], [-3.995, 6.053, -5.657], [-3.982, 9.988, -5.667], [0.004, 2.003, -5.662], [-0.015, 6.004, -5.655], [2.001, 6.004, -4.245], [-2.001, 2.001, -4.245], [-2.001, 6.004, -4.245], [-2.001, 10.006, -4.245], [-6.004, 6.004, -4.245], [2.001, 8.005, -2.83], [-2.001, 4.002, -2.83], [-2.001, 8.005, -2.83], [-6.004, 4.002, -2.83], [-6.004, 8.005, -2.83], [-4.002, 8.005, -1.415], [0.0, 0.0, -1.415], [0.0, 4.002, -1.415], [0.0, 8.005, -1.415], [-4.002, 4.002, -1.415], [-4.002, 10.006, 0.0], [0.0, 2.001, 0.0], [0.0, 6.004, 0.0], [0.0, 10.006, 0.0], [-4.002, 6.004, 0.0], [-2.001, 6.004, 1.415], [-2.001, 10.006, 1.415], [-6.004, 6.004, 1.415], [2.001, 6.004, 1.415], [-2.001, 2.001, 1.415], [-2.001, 8.005, 2.83], [-6.004, 4.002, 2.83], [-6.004, 8.005, 2.83], [2.001, 8.005, 2.83], [-2.001, 4.002, 2.83], [0.0, 4.002, 4.245], [0.0, 8.005, 4.245], [-4.002, 4.002, 4.245], [-4.002, 8.005, 4.245], [4.002, 8.005, 4.245], [0.003, 5.984, 5.653], [-0.0, 10.025, 5.66], [-3.976, 5.997, 5.667], [-4.013, 10.0, 5.682], [-0.015, 2.009, 5.647], [-6.016, 5.938, 7.03], [1.973, 5.99, 7.077], [-1.998, 10.073, 7.087], [-2.001, 2.128, 7.088], [-1.96, 5.875, 7.105], [1.907, 8.072, 8.43], [-1.962, 7.938, 8.432], [-5.899, 4.042, 8.489], [1.977, 3.94, 8.505], [-2.04, 3.996, 8.671], [0.008, 0.019, 9.532], [-3.97, 7.999, 9.744], [-0.042, 8.024, 9.898], [-0.012, 4.044, 9.905], [-3.921, 10.076, 10.878], [0.032, 1.628, 11.492], [0.273, 6.032, 11.508], [-0.361, 9.83, 11.615], [-3.82, 6.403, 11.687], [-5.919, 5.944, 12.951], [-4.881, 8.843, 13.065], [-0.538, 3.736, 13.096], [-2.569, 10.864, 13.166], [1.706, 8.941, 13.221], [-3.547, 3.993, 13.213], [-1.627, 7.715, 13.23], [3.083, 7.008, 14.34], [0.7, 6.115, 14.362], [-1.761, 5.388, 14.453], [1.527, 3.56, 14.571], [0.082, 1.397, 14.582], [-3.997, 6.718, 14.634], [-5.453, 4.518, 14.743], [-2.934, 9.048, 14.987], [-2.15, 2.685, 15.02], [-0.597, 10.017, 15.455], [1.731, 8.132, 16.168], [-1.352, 7.107, 16.212], [-3.243, 11.413, 16.205], [-3.367, 4.722, 16.24], [-5.296, 9.076, 16.227], [-0.275, 4.081, 16.271], [-5.967, 6.059, 16.864], [-3.728, 7.086, 17.262], [-0.37, 1.527, 17.242], [-5.109, 3.476, 17.642], [-2.612, 2.752, 17.682], [-2.658, 9.404, 17.675], [-0.164, 8.681, 17.826], [-1.628, 5.114, 18.172], [3.139, 6.705, 18.147], [0.677, 6.146, 18.411], [-5.033, 8.118, 19.201], [0.055, 3.132, 19.202], [-2.031, 7.469, 19.216], [2.047, 8.826, 19.212], [-6.961, 4.176, 19.236], [-4.045, 5.154, 19.247], [-0.656, 10.148, 20.01], [-2.357, 3.18, 20.26], [-3.12, 9.592, 20.267], [0.18, 7.614, 20.575], [2.677, 6.883, 20.735], [-1.372, 5.538, 20.751], [1.119, 4.795, 20.801], [-0.255, 1.206, 21.188], [-3.611, 6.764, 21.21], [-6.02, 6.241, 21.601]]}, "structure_relaxed_in_r2scan": {"lattice_angstrom": [[4.002, 8.005, 0.0], [-8.005, 4.002, 0.0], [0.036, -3.636, 38.34]], "species": ["Ti", "Ti", "Ti", "Ti", "Ti", "Ti", "Ti", "Si", "Si", "Si", "Si", "Ti", "Ti", "Ti", "Si", "Si", "Ti", "Ti", "Ti", "Ti", "Ti", "Ti", "Te", "Te", "Te", "Te", "Be", "Be", "Te", "Be", "Be", "Be", "Te", "Te", "Te", "Te", "Te", "Be", "Be", "Be", "Be", "Be", "Te", "Te", "Te", "Te", "Te", "Be", "Be", "Be", "Be", "Be", "Te", "Te", "Te", "Te", "Te", "Be", "Be", "Be", "Be", "Be", "Te", "Te", "Te", "Te", "Te", "Be", "Be", "Be", "Be", "Be", "Te", "Te", "Te", "Te", "Te", "Be", "Be", "Be", "Be", "Be", "Te", "Te", "Te", "Te", "Te", "Be", "Be", "Be", "Be", "Be", "Te", "Te", "Te", "Te", "Te", "Be", "Be", "Be", "Be", "Te", "Te", "Te", "Te", "Te", "Be", "Ti", "Ti", "Ti", "Ti", "Ti", "Ti", "Si", "Ti", "Si", "Si", "Ti", "Ti", "Si", "Si", "Si", "Ti", "Ti", "Ti", "Ti", "Ti", "Ti", "Ti", "Ti", "Si", "Si", "Si", "Ti", "Ti", "Si", "Si", "Si", "Ti", "Ti", "Ti", "Ti", "Ti", "Ti", "Ti", "Ti", "Si", "Si", "Si", "Ti", "Ti", "Si", "Si", "Si", "Ti"], "cartesian_positions_angstrom": [[-3.742, 7.865, -16.177], [1.242, 2.888, -16.155], [-2.703, 4.867, -16.184], [-0.759, 0.554, -16.111], [-0.695, 7.227, -16.115], [-5.728, 3.851, -16.108], [-3.453, 1.969, -15.415], [-1.897, 9.317, -14.985], [-1.119, 2.924, -14.943], [1.414, 7.485, -14.65], [-5.568, 8.419, -14.495], [-0.027, 5.272, -14.515], [-4.135, 10.577, -14.476], [-4.745, 5.89, -14.283], [-2.292, 6.473, -14.301], [-7.079, 4.953, -14.231], [-2.797, 3.991, -13.283], [-5.576, 3.024, -13.148], [-0.553, 8.064, -13.111], [-1.451, 1.121, -13.091], [0.704, 3.184, -13.026], [-3.425, 8.238, -12.993], [0.072, 5.739, -11.621], [-4.016, 10.458, -11.56], [-4.225, 5.893, -11.493], [-3.599, 2.009, -11.342], [-1.935, 9.117, -10.984], [-2.018, 6.918, -10.99], [-0.084, 1.977, -10.801], [1.971, 6.016, -9.95], [-5.955, 5.913, -9.657], [-2.018, 2.056, -9.407], [-1.985, 8.01, -8.738], [-5.971, 8.048, -8.516], [-5.944, 3.92, -8.423], [1.977, 7.904, -8.408], [-2.044, 4.132, -8.385], [-3.952, 8.027, -7.153], [-0.063, 7.98, -7.107], [-0.048, 4.006, -7.058], [-7.92, 3.992, -7.047], [-4.005, 4.016, -6.994], [-0.014, 9.975, -5.652], [-3.992, 6.052, -5.654], [-3.981, 9.988, -5.666], [0.005, 2.0, -5.654], [-0.014, 6.006, -5.654], [2.001, 6.004, -4.245], [-2.001, 2.001, -4.245], [-2.001, 6.004, -4.245], [-2.001, 10.006, -4.245], [-6.004, 6.004, -4.245], [2.001, 8.005, -2.83], [-2.001, 4.002, -2.83], [-2.001, 8.005, -2.83], [-6.004, 4.002, -2.83], [-6.004, 8.005, -2.83], [-4.002, 8.005, -1.415], [0.0, 0.0, -1.415], [0.0, 4.002, -1.415], [0.0, 8.005, -1.415], [-4.002, 4.002, -1.415], [-4.002, 10.006, 0.0], [0.0, 2.001, 0.0], [0.0, 6.004, 0.0], [0.0, 10.006, 0.0], [-4.002, 6.004, 0.0], [-2.001, 6.004, 1.415], [-2.001, 10.006, 1.415], [-6.004, 6.004, 1.415], [2.001, 6.004, 1.415], [-2.001, 2.001, 1.415], [-2.001, 8.005, 2.83], [-6.004, 4.002, 2.83], [-6.004, 8.005, 2.83], [2.001, 8.005, 2.83], [-2.001, 4.002, 2.83], [0.0, 4.002, 4.245], [0.0, 8.005, 4.245], [-4.002, 4.002, 4.245], [-4.002, 8.005, 4.245], [4.002, 8.005, 4.245], [-0.001, 5.984, 5.654], [-0.003, 10.027, 5.659], [-3.984, 5.994, 5.67], [-4.014, 9.999, 5.68], [-0.018, 2.006, 5.649], [-6.022, 5.927, 7.029], [1.973, 5.991, 7.069], [-2.001, 10.07, 7.074], [-2.003, 2.12, 7.078], [-1.966, 5.88, 7.096], [1.9, 8.076, 8.426], [-1.961, 7.938, 8.425], [-5.91, 4.029, 8.494], [1.978, 3.933, 8.498], [-2.035, 3.991, 8.662], [-0.007, -0.021, 9.533], [-3.963, 7.998, 9.722], [-0.049, 7.999, 9.882], [-0.003, 4.083, 9.882], [-3.954, 10.044, 10.881], [-0.006, 1.569, 11.526], [0.263, 6.04, 11.512], [-0.397, 9.765, 11.732], [-3.825, 6.379, 11.672], [-5.912, 6.004, 12.964], [-4.841, 8.788, 13.09], [-0.465, 3.727, 13.078], [-2.612, 10.872, 13.152], [1.747, 8.987, 13.214], [-3.525, 4.005, 13.215], [-1.651, 7.644, 13.222], [3.059, 6.989, 14.339], [0.705, 6.055, 14.368], [-1.722, 5.344, 14.474], [1.551, 3.533, 14.606], [0.082, 1.387, 14.577], [-3.971, 6.7, 14.633], [-5.458, 4.533, 14.711], [-2.922, 9.055, 14.99], [-2.128, 2.72, 15.028], [-0.596, 10.063, 15.428], [1.702, 8.145, 16.167], [-1.33, 7.124, 16.208], [-3.239, 11.422, 16.186], [-3.376, 4.725, 16.234], [-5.275, 9.059, 16.245], [-0.252, 4.077, 16.298], [-5.956, 6.043, 16.877], [-3.723, 7.085, 17.272], [-0.365, 1.53, 17.24], [-5.109, 3.478, 17.646], [-2.61, 2.767, 17.676], [-2.662, 9.42, 17.671], [-0.167, 8.702, 17.806], [-1.628, 5.129, 18.167], [3.134, 6.722, 18.136], [0.672, 6.171, 18.427], [-5.031, 8.141, 19.199], [0.049, 3.152, 19.196], [-2.025, 7.495, 19.212], [2.037, 8.843, 19.202], [-6.965, 4.187, 19.222], [-4.041, 5.166, 19.234], [-0.659, 10.157, 19.992], [-2.366, 3.208, 20.252], [-3.123, 9.62, 20.266], [0.173, 7.641, 20.581], [2.665, 6.904, 20.729], [-1.366, 5.562, 20.738], [1.124, 4.812, 20.805], [-0.257, 1.235, 21.164], [-3.622, 6.781, 21.198], [-6.03, 6.268, 21.614]]}}], "notes_on_the_results": {"notes": ["in cell 1 the two interfaces together are rich in the semiconductor's anions, as the search could choose among a face's endings and add atoms; a real contact with fewer to draw on could have another barrier", "the search could add or remove atoms at the chemical potentials given, as if from a reservoir, and the interface energy includes what that gained; had the two crystals been their only source, with pure elements left over, the same cells would give 1.64 J/m², or less if those elements reacted in turn"]}, "run_times": ["structure search with the learned potential PET-MAD (155 atoms): 898 s on 16 vCPUs (AMD EPYC).", "r²SCAN relaxation in our DFT code (155 atoms): 163 s on 16 vCPUs (AMD EPYC).", "r²SCAN single point in our DFT code (155 atoms): 1,952 s on 16 vCPUs (Intel Xeon)."]}